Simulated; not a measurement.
{"formula": "WRu2Pt4", "space_group": "C2/m", "property": "Mössbauer parameters", "of": {"nucleus": "99Ru"}, "method": {"name": "r²SCAN", "program": "dft", "known_error": "In our tests its isomer shifts missed 11 measured ones by 0.06 mm/s on average, of a range of 1.9."}, "notes": ["The parameters are for atoms at rest. Velocities are for the γ ray of 89.4 keV. The coupling is eQVzz, for the excited level's tabulated quadrupole moment Q of +231 mb (Stone, IAEA, INDC(NDS)-0833, 2021).", "The isomer shift is against Ru metal, from the density at the nucleus by a straight line that is fitted to the measured shifts of 11 sites. Four of those are complex ions, which we calculated in salts of our own choice. We haven't compared this nucleus's calculated couplings with measured ones.", "Spin–orbit coupling is left out, which can move the gradients at and beside W and Pt. In our tests it moved some heavy elements' by next to nothing, and Bi's in Bi₂Se₃ by over half."], "structure": {"cell": {"a": 8.635, "b": 3.888, "c": 6.242, "beta": 98.96}, "sites": [["W", "2a", 0, 0, 0], ["Ru", "4i", 0.2882, 0, 0.8693], ["Pt", "4i", 0.1468, 0, 0.4207], ["Pt", "4i", 0.4334, 0, 0.2762]], "relaxed_in": "r²SCAN", "starting_structure": "a calculated one from the Alexandria database"}, "values": {"sites": {"Ru": {"isomer_shift_mm_per_s": -0.22, "quadrupole_coupling_mm_per_s": 0.14, "Vzz_1e21_V_per_m2": 1.83, "asymmetry": 0.45, "Vzz_axis": "at 13° to its shortest bond (to Pt)"}}}, "ground_state": {"method": "r²SCAN", "program": "dft", "energy_above_hull_meV_per_atom": 64, "magnetic_order": "none"}, "notes_on_the_results": {"notes": ["By Löwdin's projections, Ru's d orbitals hold 7.26 electrons, and dxy + dx²−y² − (dxz + dyz)/2 − dz² is 0.00, with z along the axis of Vzz. These counts move charge from anions to cations, so they compare only between sites with like neighbours, and to about 0.03 electron. A positive imbalance makes Vzz more positive, but uneven p orbitals, which aren't counted, often outweigh it."]}, "run_times": {"this_property": ["r²SCAN single point with electric field gradients, 2 runs (7 atoms): 20 s (1,920 k-points) and 33 s (4,032 k-points) on 16 vCPUs (AMD EPYC).", "r²SCAN single point (7 atoms, 864 k-points): 41 s on 4 vCPUs (AMD EPYC).", "Together these used 17 vCPU-minutes."]}}